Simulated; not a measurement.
{"formula": "Ca2In4Sn3", "space_group": "C2/m", "property": "orbital make-up of the electronic states", "method": {"name": "r²SCAN, with Löwdin's projections of the states", "program": "our DFT code", "known_error": "In our tests on 61 crystals, our DFT code and VASP agreed within 0.05 eV on a centre and 1 point on a share nine times in ten, but another choice of orbitals often changes a share by 10 to 60% of itself, and typically moves a centre by 0.1 eV, or by 0.3 for an early metal's d and 0.7 for a metal's p."}, "notes": ["Our DFT code projects the states on free atoms' orbitals, made orthogonal by Löwdin's method, and our own script averages over energy, so counts and shares are approximate.", "A shell's centre is the mean energy of the middle 80% of its filled states, over all its element's atoms, and its marks are the means around their 10% and 90% points. Its count includes its share of the bonds, so a formally empty shell has one too.", "Energies are from the Fermi level, and states are counted down to −17 eV. A shell may have gaps between its marks, so its centre is a mean and needn't be a level. Weight in a distant band can pull a mark far out, and the centre too.", "Densities of states are of both spins, and are converged to about 5%, except beside narrow peaks and in dips. Those at the Fermi level are averaged over about 0.1 eV, so beside a steep edge they take in its tail.", "The rest of the states lies in shells that aren't named, such as most elements' outer s, or in no orbital, as between the atoms. Most metals' empty p shells aren't projected on, so their neighbours' counts and shares take in part of that weight.", "The empty d shell of Ca is projected on for the shares, and not for the counts.", "The d shell of Ca is wide enough to take in part of the neighbours' states, so its weight at the Fermi level can be too high.", "These states are calculated without spin–orbit coupling, which would split In 5p and Sn 5p.", "The remaining notes are on the crystal's structure and ground state.", "r²SCAN puts grey tin, the reference for Sn, about 0.1 eV per atom too far below white tin, the metal (against the real difference in Mehl et al., arXiv:2010.07168). So a metal's formation energy can be about 0.1 eV too high for each Sn atom, as our fit to measured intermetallics also finds, with a wide scatter. That changes its energy above the hull only where elemental Sn is a competing phase."], "structure": {"cell": {"a": 11.234, "b": 4.311, "c": 10.953, "beta": 113.96}, "sites": [["Ca", "4i", 0.3305, 0, 0.7763], ["In", "4i", 0.0089, 0, 0.6706], ["In", "4i", 0.3373, 0, 0.0993], ["Sn", "2a", 0, 0, 0], ["Sn", "4i", 0.3353, 0, 0.4632]], "relaxed_in": "r²SCAN", "starting_structure": "a calculated one from the Alexandria database"}, "values": {"filled_shells": {"In 5s": {"electrons_per_atom": 1.4, "centre_eV": -4.84, "lower_mark_eV": -8.2, "upper_mark_eV": -1.2}, "In 5p": {"electrons_per_atom": 2.0, "centre_eV": -3.05, "lower_mark_eV": -7.8, "upper_mark_eV": -0.5}, "Sn 5s": {"electrons_per_atom": 1.6, "centre_eV": -6.67, "lower_mark_eV": -9.2, "upper_mark_eV": -2.2}, "Sn 5p": {"electrons_per_atom": 2.7, "centre_eV": -2.44, "lower_mark_eV": -6.5, "upper_mark_eV": -0.5}}, "states_at_the_fermi_level_per_eV_per_atom": 0.51, "mean_states_per_eV_per_atom_in_ranges_from_the_fermi_level": {"−1.5 to 0 eV": 0.52, "−0.3 to 0 eV": 0.52, "0 to 0.3 eV": 0.49, "0 to 1.5 eV": 0.48}, "shares_at_the_fermi_level_percent": {"In 5p": 34, "Sn 5p": 30, "Ca 3d": 20, "In 5s": 9, "Sn 5s": 4, "the rest": 4}, "states_at_the_fermi_level_per_eV_per_atom_of_its_element": {"Ca 3d": 0.45, "In 5s": 0.1, "In 5p": 0.38, "Sn 5s": 0.059, "Sn 5p": 0.46}}, "ground_state": {"method": "r²SCAN", "program": "our DFT code", "energy_above_hull_meV_per_atom": 109, "magnetic_order": "none"}, "notes_on_the_results": {"notes": ["Within 1.5 eV of the Fermi level the density of states, per eV and atom and averaged over about 0.1 eV, is highest (0.57) at −0.80 eV. Within 1.5 eV of the Fermi level it is lowest (0.43) at +0.50 eV."]}, "run_times": {"this_property": ["Our DFT code, r²SCAN single point with density of states, 2 runs (9 atoms, 9×9×9 k-mesh, 17×17×17 k-mesh for the density of states): 2.1 to 2.2 min each on 16 vCPUs (AMD EPYC).", "Of these, the runs added for the analysis of the shells (methods run: r²SCAN) used 35 vCPU-minutes.", "Of these, the runs added for the analysis of the Fermi level (methods run: r²SCAN) used 34 vCPU-minutes.", "A calculation may also rest on runs that weren't added for it."]}}